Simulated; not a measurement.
{"formula": "CaV3O7", "space_group": "Pnma", "property": "surface energy and band edges", "of": {"face": "(1 1 0)", "termination": "O, with V at 0.50 Å beneath it as cut"}, "method": {"name": "r²SCAN+U (U = 1 eV on V) on a slab, with HSE06 for the band edges that are marked so", "program": "dft", "known_error": "Magnets with a gap are untested, and on ten faces of other crystals ionisation energies were on average 0.8 eV too low in r²SCAN and 0.4 eV off in HSE06, and up to 1.7 and 1.1 too low. No slab in those tests had a U."}, "notes": ["The slab was started in the crystal's magnetic order, and no other was tried at the face.", "The band edges are the crystal's own, and leave out the face's states in the gap.", "The moments are sizes, for each element's outermost atoms, however deep those lie. Each is within a sphere whose radius is about 0.4 of its atom's shortest bond, so a change in that bond at the face changes the value by that alone.", "The cut isn't flat, but goes round some atoms.", "The cut breaks 7.7 Ca–O (2.31 to 2.46 Å) and 5.1 V–O (1.96 to 1.97 Å) bonds per nm², for the two new faces together.", "The slab is bare and stoichiometric. A learned potential (PET-OMat) chose its cut and starting positions, from which r²SCAN+U relaxed it, with its middle held. A reconstruction may have been missed.", "The remaining notes are on the crystal's structure and ground state.", "r²SCAN+U can choose the wrong magnetic order, or give one to a crystal that really has none.", "A U can give moments to a compound with one d electron that really has none, as it does the metal SrVO₃, and VO₂, whose ions really pair."], "caution": "Some of these results are doubtful; see the notes after them.", "values": {"surface_energy_J_per_m2": 0.94, "ionisation_energy_eV": 5.83, "electron_affinity_eV": 3.51, "ionisation_energy_hse06_eV": 6.79, "electron_affinity_hse06_eV": 2.89, "gap_at_face_eV": 1.21, "filled_surface_states_above_valence_top_eV": 0.46, "empty_surface_states_below_conduction_bottom_eV": 0.65, "tensile_surface_stress_averaged_over_directions_N_per_m": 0.1, "outer_atoms_move_out_from_slab_middle_A": {"O": -0.05}, "moment_within_spheres_of_topmost_atoms_μB": {"V": 1.2}, "their_moment_within_spheres_in_the_crystal_μB": {"V": 0.71}}, "structure": {"cell": {"a": 10.517, "b": 10.344, "c": 5.275}, "sites": [["Ca", "4c", 0.0818, 0.25, 0.1933], ["V", "4c", 0.2893, 0.25, 0.7026], ["V", "8d", 0.1865, 0.5214, 0.7113], ["O", "4c", 0.4433, 0.25, 0.6872], ["O", "8d", 0.0401, 0.5683, 0.7298], ["O", "8d", 0.22, 0.1198, 0.4698], ["O", "8d", 0.226, 0.12, 0.9454]], "relaxed_in": "r²SCAN+U (U = 1 eV on V)", "starting_structure": "a measured one from the Crystallography Open Database", "slab": {"atoms": 132, "thickness_A": 22.1, "surface_cell": {"a": 5.27, "b": 14.75, "gamma": 90.0}}}, "ground_state": {"method": "r²SCAN+U", "program": "dft", "energy_above_hull_meV_per_atom": 1, "magnetic_order": "antiferromagnetic", "kind_of_order_is_decided_in_this_method": false}, "notes_on_the_results": {"notes": ["In HSE06 the crystal and the slab may have their open shells in different states, so its band edges are less sure.", "In the slab's middle, the orbitals that have a U started from the crystal's own filling. Near its faces they went on from a thinner slab's, which had started from that too. The free atoms were slightly shaken. Some or all of the outer V ions ended in another filling than the crystal's. The outer ions' other fillings weren't searched, and one may lie lower.", "The remaining notes are on the crystal's structure and ground state.", "The magnetic order is undecided, since the lowest states are too close to rank with confidence."]}, "run_times": {"this_property": ["The learned potential PET-OMat, first guess at the structure, which DFT may not use (44 atoms): 11 s on 4 vCPUs (AMD EPYC).", "The learned potential PET-OMat, screening and relaxations of candidate slabs, 5 runs: from 8 s (at most 96 atoms) to 19 min (at most 200 atoms, 9 faces) on 16 vCPUs (AMD EPYC), summing to 37 min.", "r²SCAN+U relaxation in a fixed cell, 8 runs (spin-polarised): from 63 s (44 atoms, 8 k-points, cell with vacuum, 6 steps) to 8.1 min (132 atoms, 4 k-points, cell with vacuum, 6 steps) on 16 vCPUs (AMD EPYC), summing to 27 min.", "r²SCAN+U relaxation in a fixed cell (220 atoms, 4 k-points, spin-polarised, cell with vacuum, 6 steps): 7.5 min on 32 vCPUs (AMD EPYC).", "r²SCAN+U single point, 12 runs (spin-polarised): from 25 s (44 atoms, 32 k-points) to 5.9 min (220 atoms, 4 k-points, cell with vacuum) on 16 vCPUs (AMD EPYC), summing to 20 min.", "r²SCAN+U single point with band energies, 4 runs (spin-polarised): from 17 s (44 atoms, 12 k-points, bands at 1 k-point) to 18 min (220 atoms, 4 k-points, bands at 14 k-points, cell with vacuum) on 16 vCPUs (AMD EPYC), summing to 32 min.", "HSE06 single point with band energies (44 atoms, 12 k-points, bands at 2 k-points, spin-polarised): 53 s on 32 vCPUs (AMD EPYC).", "HSE06 single point (44 atoms, 6 k-points, spin-polarised, cell with vacuum): 58 min on 16 vCPUs (AMD EPYC).", "HSE06 single point, 2 runs (spin-polarised, cell with vacuum): 1.7 h (88 atoms, 3 k-points) and 2.8 h (132 atoms, 2 k-points) on 32 vCPUs (AMD EPYC).", "Together these used 194 vCPU-hours.", "These runs were for 3 cuts of its faces together."]}}